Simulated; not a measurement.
{"formula": "Nb2MoSb", "space_group": "Ama2", "property": "electric field gradients and quadrupole couplings", "method": {"name": "r²SCAN", "program": "dft", "known_error": "In our tests on 74 crystals, 83 quadrupole couplings of various elements lay typically 10% from the measured ones, and within 25% four times in five, though small ones can be far off."}, "notes": ["The gradients are for atoms at rest. Vzz is the tensor's principal value of largest size. A coupling is the size of eQVzz/h, for the isotope's tabulated quadrupole moment Q (Stone, IAEA, INDC(NDS)-0833, 2021). A site's number counts its element's sites in the structure's order.", "Spin–orbit coupling is left out, which can move the gradients at and beside Sb. In our tests it moved some heavy elements' by next to nothing, and Bi's in Bi₂Se₃ by over half."], "caution": "Some of these results are doubtful; see the notes after them.", "values": {"sites": {"Nb1": {"Vzz_1e21_V_per_m2": 2.27, "asymmetry": 0.09, "isotope": "93Nb", "quadrupole_coupling_size_MHz": 17.6, "highest_NQR_line_MHz": 2.92}, "Nb2": {"Vzz_1e21_V_per_m2": -1.15, "asymmetry": 0.66, "isotope": "93Nb", "quadrupole_coupling_size_MHz": 8.89, "highest_NQR_line_MHz": 1.43}, "Mo": {"Vzz_1e21_V_per_m2": -1.09, "asymmetry": 0.51, "isotope": "95Mo", "quadrupole_coupling_size_MHz": 0.582, "highest_NQR_line_MHz": 0.167}, "Sb": {"Vzz_1e21_V_per_m2": -2.64, "asymmetry": 0.35, "Vzz_axis": "at 27° to its shortest bond (to Nb)", "isotope": "121Sb", "quadrupole_coupling_size_MHz": 34.7, "highest_NQR_line_MHz": 10.2}}}, "structure": {"cell": {"a": 5.213, "b": 7.368, "c": 7.358}, "sites": [["Nb", "4a", 0, 0, 0], ["Nb", "4b", 0.25, 0.1238, 0.3758], ["Mo", "4b", 0.25, 0.3748, 0.1248], ["Sb", "4b", 0.25, 0.2483, 0.7497]], "relaxed_in": "r²SCAN", "starting_structure": "a guess, made by putting other elements into another crystal's structure, and relaxing or resizing it with learned potentials"}, "ground_state": {"method": "r²SCAN", "program": "dft", "energy_above_hull_meV_per_atom": 14, "magnetic_order": "none"}, "notes_on_the_results": {"notes": ["By Löwdin's projections, Sb's p orbital along the axis of Vzz holds 1.15 electrons, and the two across it 1.14 each on average. These counts move charge from anions to cations, so they compare only between sites with like neighbours, and to about 0.03 electron. In our tests an imbalance of under 0.2 electron followed the gradient poorly.", "At Nb1, Nb2 and Mo, a coarser mesh of k-points may change the gradient by up to a quarter, or by 0.04 × 10²¹ V/m² where it is small."]}, "run_times": {"this_property": ["r²SCAN single point with electric field gradients, 2 runs (8 atoms): 15 s (1,296 k-points) and 36 s (2,662 k-points) on 16 vCPUs (AMD EPYC).", "r²SCAN single point (8 atoms, 600 k-points): 33 s on 4 vCPUs (AMD EPYC).", "Together these used 16 vCPU-minutes."]}}